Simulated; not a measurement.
{"formula": "Pd2Au5Al", "space_group": "Pbam", "property": "relaxed structure and formation energy", "method": {"name": "r²SCAN", "program": "dft", "known_error": "On alloys and other crystals with few anions or none in our tests, it missed measured formation enthalpies by 0.05 eV per atom and volumes by 1.5% on average. Its competing phases and elements may have used any of our builds. Put on one zero, their energies agreed within 0.13 meV per atom in nine of ten, but about one magnetic run in fifty ended in another state."}, "notes": ["A learned potential took the relaxation's first steps, and DFT finished it. No distortion of lower symmetry was looked for, except any that an order of spins or orbitals brings, so the crystal may be unstable against one.", "The values with spin–orbit coupling rest on a further run, with no atom moved. All the others leave it out.", "The hull is built from a list of measured and predicted phases of these elements, in the same method. Most of those were relaxed by a learned potential and then loosely by DFT, which in a few left the potential's cell as it was.", "In our tests the cohesive energies of 22 transition metals missed by 0.4 eV per atom on average, and a compound carries its elements' errors in proportion.", "The states at the Fermi level are averaged over about 0.1 eV.", "A label such as Au1 counts that element's sites, in the structure's order.", "The formation energy is relative to fcc Pd (ferromagnetic in r²SCAN, unlike the real metal; the moments lower that metal by about 10 meV per Pd atom), fcc Au and fcc Al.", "Our list of phases has no other structure of this formula, so none was compared."], "structure": {"cell": {"a": 5.701, "b": 11.356, "c": 4.069}, "sites": [["Pd", "4g", 0.2009, 0.3953, 0], ["Au", "2b", 0, 0, 0.5], ["Au", "4g", 0.2073, 0.1348, 0], ["Au", "4h", 0.0287, 0.7394, 0.5], ["Al", "2d", 0, 0.5, 0.5]], "relaxed_in": "r²SCAN", "before_relaxation": {"source": "a calculated one from the Alexandria database", "space_group": "Pbam", "cell": {"a": 5.755, "b": 11.462, "c": 4.106}, "sites": [["Pd", "4g", 0.2032, 0.3938, 0], ["Au", "2b", 0, 0, 0.5], ["Au", "4g", 0.2091, 0.1336, 0], ["Au", "4h", 0.029, 0.7399, 0.5], ["Al", "2d", 0, 0.5, 0.5]]}}, "values": {"formation_energy_eV_per_atom": -0.279, "energy_above_hull_meV_per_atom": 39, "cohesive_energy_eV_per_atom": 3.89, "band_gap_eV": 0.0, "states_at_fermi_level_per_eV_per_atom": 0.26, "unenhanced_sommerfeld_coefficient_mJ_per_K2_per_mol_of_atoms": 0.62, "density_g_per_cm3": 15.44, "volume_Å3_per_atom": 16.46, "magnetic_order": "none", "formation_energy_with_spin_orbit_eV_per_atom": -0.285, "band_gap_with_spin_orbit_eV": 0.0, "states_at_fermi_level_with_spin_orbit_per_eV_per_atom": 0.28, "dimensions_of_bonding": 3, "is_polar": false, "nearest_neighbours_Å": {"Pd–Al": 2.62, "Au–Al": 2.72, "Pd–Au": 2.77, "Au–Au": 2.8}, "neighbours": {"Pd": "2 Al at 2.62 Å and 10 Au at 2.77 to 3.11 Å", "Au1": "6 Au (4 at 2.81 and 2 at 2.96 Å), 2 Al at 2.85 Å and 4 Pd at 2.91 Å [cuboctahedron]", "Au2": "4 Pd at 2.77 to 2.96 Å, 6 Au (2 at 2.80, 2 at 2.81 and 2 at 2.83 Å) and 2 Al at 3.04 Å [cuboctahedron]", "Au3": "1 Al at 2.72 Å, 7 Au at 2.80 to 2.96 Å and 4 Pd (2 at 2.86 and 2 at 3.11 Å) [cuboctahedron]", "Al": "4 Pd at 2.62 Å and 8 Au (2 at 2.72, 2 at 2.85 and 4 at 3.04 Å) [cuboctahedron]"}, "shortest_distances_of_other_pairs_Å": {"Pd–Pd": 3.3}, "lowest_mixture_of_other_formulas": [{"formula": "Pd2Au2Al", "space_group": "I4/mmm", "share_of_atoms": 0.625, "formation_energy_eV_per_atom": -0.509, "structure_is_from": "Alexandria"}, {"formula": "Au", "share_of_atoms": 0.375}], "energy_above_that_mixture_meV_per_atom": 39}, "notes_on_the_results": {"notes": ["No lower state came from starting with parallel spins.", "Its electrons could fill whole bands, but these overlap the next by at least 1.22 eV."]}, "run_times": {"relaxation_and_ground_state": ["The learned potential PET-MAD, first guess at the structure, which DFT may not use (16 atoms): 11 s on 4 vCPUs (Intel Xeon).", "r²SCAN single point, 2 runs (16 atoms): 20 s (150 k-points, light settings) and 42 s (32 k-points, spin-polarised) on 4 vCPUs (Intel Xeon).", "r²SCAN single point, 3 runs (16 atoms): from 13 s (324 k-points) to 17 s (150 k-points, spin-polarised, light settings) on 16 vCPUs (Intel Xeon), summing to 45 s.", "r²SCAN relaxation (16 atoms, 140 k-points, 5 steps): 17 s on 16 vCPUs (Intel Xeon).", "r²SCAN single point with band energies (16 atoms, 180 k-points, bands at 170 k-points): 36 s on 16 vCPUs (Intel Xeon).", "r²SCAN single point with density of states (16 atoms, 72 k-points, 576-point k-mesh for the density of states): 20 s on 16 vCPUs (Intel Xeon).", "r²SCAN+SOC single point with density of states (16 atoms, 72 k-points, 576-point k-mesh for the density of states): 94 s on 16 vCPUs (Intel Xeon).", "Together these used 61 vCPU-minutes."]}}